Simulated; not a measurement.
{"series": "Pt(cyclo[CCHCHCHCH])(CH3)3*, on the clean faces of conductors", "what_changes": "the face", "about": "These values are gathered from the members' own records, and the series may have further members that aren't given here. A pair of members is compared in the methods that have both. The methods disagree on it if two put it in opposite orders, each by more than any stated margin, and it's otherwise too close to tell if one is within that margin. Signs are counted likewise. A percentage is null where the mean size is within the margin. Agreement between methods doesn't show that they're right.", "quantities": [{"quantity": "the energy of Pt(solid) + 8 CH4(g) → Pt(cyclo[CCHCHCHCH])(CH3)3* + 9.5 H2(g), in eV", "methods_and_checks": ["Plane-wave PAW DFT. rev-vdW-DF2 made the structures and vibrations, from starts that learned potentials proposed, and r²SCAN+rVV10, optB88-vdW and RPBE are single points on those structures. optB88-vdW is close kin to rev-vdW-DF2, so their agreement shows little, and RPBE has no dispersion, so it binds large fragments too weakly. A star marks what is adsorbed. Each fragment is alone in its cell on a clean face, where a film that grows is crowded and rough. Energies are electronic, with no zero-point energy unless they say so. Against 9 binding energies of H, O and small molecules on Ru, Rh and Ir, derived from measurements, the mean absolute error was 0.33 eV (29% of the mean size) in rev-vdW-DF2, 0.49 (43%) in r²SCAN+rVV10, 0.33 (29%) in optB88-vdW and 0.29 (25%) in RPBE. In rev-vdW-DF2, all of them were too strong. RPBE's error is mostly that of NH₃ and two alkanes, which it binds too weakly or not at all. In rev-vdW-DF2, 7 differences between them of over 0.2 eV (0.61 on average) were 25% off, and 100% had the right sign. So rev-vdW-DF2 missed our pass mark (0.2 eV and 25%, with differences under 50% off and 85% right in sign). Trends between faces are barely tested. No measured case had a halogen, a precursor or a large ligand, or was on Mo or a compound. In all 26 whole reactions that were checked against tabulated enthalpies (of metal halides, carbonyls and RuO₄), all four methods put the way from the gaseous precursor to the film too far uphill, by a mean 1.6 to 1.9 eV a molecule (47% to 57% of the mean size). Their spread doesn't show this error, and how it's shared among the steps is unknown."], "members": [{"member": "Pt(111)", "note": "It has a ring that lies on the slab, and holds its Pt by only one carbon, so it's well on the way to splitting. It has a pose 0.35 eV lower in rev-vdW-DF2 that counts as broken, though its Pt–C distance is only 2.69 Å, so its energy depends on where a bond is taken to end. In DFT 1 of its 6 starts didn't stay whole, and the lowest of those became Pt(cyclo[CCHCHCHCH])(CH3)2* + CH3*, so this minimum may be a high and short-lived one, whose energy is no guide to how strongly the face binds it.", "rev-vdW-DF2": 6.9, "r²SCAN+rVV10": 7.28, "optB88-vdW": 6.94, "RPBE": 9.98}, {"member": "PtSi(011)", "rev-vdW-DF2": 7.6, "r²SCAN+rVV10": 8.1, "optB88-vdW": 7.41, "RPBE": 9.84}], "agreement": {"margin": 0.05, "all methods but RPBE": {"on_each_member's_sign": {"agree": 2, "disagree": 0}, "on_each_pair's_order": {"agree": 1, "disagree": 0}}, "all methods": {"on_each_member's_sign": {"agree": 2, "disagree": 0}, "on_each_pair's_order": {"agree": 0, "disagree": 1}}, "r²SCAN+rVV10 against rev-vdW-DF2": {"on_each_member's_sign": {"agree": 2, "disagree": 0}, "on_each_pair's_order": {"agree": 1, "disagree": 0}, "mean_difference": 0.44, "mean_absolute_difference_as_percent_of_the_mean_size": 6.1, "mean_absolute_difference_in_changes_between_members_as_percent_of_their_mean_size": 17.1}, "optB88-vdW against rev-vdW-DF2": {"on_each_member's_sign": {"agree": 2, "disagree": 0}, "on_each_pair's_order": {"agree": 1, "disagree": 0}, "mean_difference": -0.075, "mean_absolute_difference_as_percent_of_the_mean_size": 1.6, "mean_absolute_difference_in_changes_between_members_as_percent_of_their_mean_size": 32.9}, "RPBE against rev-vdW-DF2": {"on_each_member's_sign": {"agree": 2, "disagree": 0}, "on_each_pair's_order": {"agree": 0, "disagree": 1}, "mean_difference": 2.66, "mean_absolute_difference_as_percent_of_the_mean_size": 36.7, "mean_absolute_difference_in_changes_between_members_as_percent_of_their_mean_size": 120.0}}}]}